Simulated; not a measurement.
{"formula": "BaTi2F10", "space_group": "C2/c", "property": "point defect", "of": {"defect": "interstitial H"}, "method": {"name": "HSE06 supercell at one k-point, with the atoms held where r²SCAN left them after a search in PBEsol, and corrected for its size", "program": "VASP 6.6.1, with our DFT code for the band gap and the permittivities, and pydefect 0.10.1 for the correction"}, "notes": ["Charges from +1 to −1 were calculated, in a supercell of 78 atoms whose images lie 10.9 Å apart. There, at one mean-value k-point, away from Γ, VASP relaxed eleven defect structures with PBEsol, and then, with r²SCAN, the best at each charge that the defect held. A relaxation stops, often at its first step in the second functional, once it is predicted to gain under 4 meV more in the first or 8 meV in the second, and that gain is counted. One that runs out of steps may have up to 50 meV left. The size correction (after Kumagai and Oba) uses a static permittivity of 9.0 to 12.4 by axis.", "Only its likeliest places were calculated, so a lower one may have been missed.", "The remaining notes are on the crystal's structure and ground state.", "The gap of a halide in r²SCAN is typically 25 to 35% too narrow, by our tests."], "caution": "Some of these results are doubtful; see the notes after them.", "values": {"stable_charges": null, "transition_levels": null}, "structure": {"cell": {"a": 6.016, "b": 14.763, "c": 8.387, "beta": 107.08}, "sites": [["Ba", "4e", 0, 0.0763, 0.25], ["Ti", "8f", 0.1936, 0.343, 0.1061], ["F", "4e", 0, 0.294, 0.25], ["F", "4e", 0, 0.8026, 0.25], ["F", "8f", 0.0814, 0.3607, 0.552], ["F", "8f", 0.1621, 0.208, 0.0757], ["F", "8f", 0.1835, 0.059, 0.9854], ["F", "8f", 0.2258, 0.4294, 0.2674]], "relaxed_in": "r²SCAN", "starting_structure": "a guess, made by putting other elements into another crystal's structure, and relaxing or resizing it with learned potentials"}, "ground_state": {"method": "r²SCAN", "program": "our DFT code", "energy_above_hull_meV_per_atom": 32, "magnetic_order": "none"}, "notes_on_the_results": {"notes": ["VASP then ran HSE06 on two of the defect's structures and on the perfect cell, with the atoms held. Those are the states that were stable in r²SCAN or might become so, and the hybrid hasn't tested any other charge. The valence-band top is the perfect cell's highest level, moved by r²SCAN's step from its k-point to the true top, and the gap of 6.2 eV is HSE06's by our DFT code.", "Its levels in HSE06 aren't settled, since not every run finished soundly.", "Counting from the valence-band top, the study from r²SCAN's energies, in the same gap, has (+1/0) at 5.17 eV.", "These further numbers aren't settled. HSE06 has only a state at a charge of +1, and so no level."], "on_the_method": {"known_error": "This sort of defect wasn't checked systematically, but donors' levels deeper than 0.1 eV were 0.3 eV from measured ones on average, and anion vacancies' 0.5 eV."}}, "run_times": {"this_property": ["Our DFT code, r²SCAN single point (26 atoms, 40 k-points): 16 s on 4 vCPUs (Intel Xeon).", "Our DFT code, HSE06 single point with band energies (26 atoms, 20 k-points, bands at 2 k-points): 2.2 min on 16 vCPUs (Intel Xeon).", "Our DFT code, r²SCAN single point with band energies (26 atoms, 60 k-points, bands at 4 k-points): 6 s on 16 vCPUs (AMD EPYC).", "Our DFT code, r²SCAN DFPT Γ-point phonons, permittivity and Born charges with their ground state (26 atoms, 40 k-points, further k-points of its own for the field's response): 66 s on 16 vCPUs (AMD EPYC).", "pydefect, finite-size charge corrections, 12 runs: 2 to 5 s each on 4 vCPUs (Intel Xeon), summing to 33 s.", "Its runs, timed or not, include those on the perfect crystal, and the semilocal search for the defect's structures."]}}